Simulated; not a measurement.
{"formula": "BaIn2GaGe", "space_group": "Imm2", "property": "Bader charges", "method": {"name": "r²SCAN, with Bader's analysis of the density", "program": "our DFT code", "known_error": "In our tests on over 100 crystals, our DFT code's and VASP's mean charges of an element differed by 0.01 e in the median, and by about 0.3 e at most, in perchlorates, where our DFT code's match a calculation with all the electrons."}, "notes": ["Sites are numbered by element in the order of the structure's list, and are given only where an element's atoms differ by 0.05 e or more.", "A Bader charge is not an oxidation state: in a salt it's usually smaller, and in an alloy it also counts how the atoms share the space.", "Our own script averages the atoms' charges, and gives any maximum of the density on a bond between two like atoms of a non-metal or metalloid to those atoms.", "Electrons between the atoms, as in an electride, count as an atom's unless the density has a maximum there."], "values": {"mean_charges_e": {"Ba": 1.27, "In": -0.15, "Ga": -0.24, "Ge": -0.73}, "charges_of_unlike_sites_e": {"In1": -0.26, "In2": -0.05}, "mean_basin_volumes_Å3": {"Ba": 28.6, "In": 27.2, "Ga": 24.0, "Ge": 27.3}}, "structure": {"cell": {"a": 4.826, "b": 5.07, "c": 10.973}, "sites": [["Ba", "2a", 0, 0, 0], ["In", "2a", 0, 0, 0.3693], ["In", "2b", 0, 0.5, 0.2424], ["Ga", "2b", 0, 0.5, 0.732], ["Ge", "2a", 0, 0, 0.6167]], "relaxed_in": "r²SCAN", "starting_structure": "a calculated one from the Alexandria database"}, "ground_state": {"method": "r²SCAN", "program": "our DFT code", "energy_above_hull_meV_per_atom": 84, "magnetic_order": "none"}, "run_times": {"this_property": ["Our DFT code, r²SCAN single point with Bader charges (5 atoms, 600 k-points): 29 s on 4 vCPUs (AMD EPYC)."]}}